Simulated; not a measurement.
{"formula": "As3SI7", "space_group": "Cm", "property": "Bader charges", "method": {"name": "r²SCAN+rVV10, with Bader's analysis of the density", "program": "our DFT code", "known_error": "In our tests on over 100 crystals, our DFT code's and VASP's mean charges of an element differed by 0.01 e in the median, and by about 0.3 e at most, in perchlorates, where our DFT code's match a calculation with all the electrons."}, "notes": ["Sites are numbered by element in the order of the structure's list, and are given only where an element's atoms differ by 0.05 e or more.", "A Bader charge is not an oxidation state: in a salt it's usually smaller, and in an alloy it also counts how the atoms share the space.", "Our own script averages the atoms' charges, and gives any maximum of the density on a bond between two like atoms of a non-metal or metalloid to those atoms.", "The values leave out spin–orbit coupling.", "The remaining notes are on the crystal's structure and ground state.", "The gap of a halide in r²SCAN+rVV10 is typically 25 to 35% too narrow, by our tests.", "With spin–orbit coupling a gap in r²SCAN+rVV10 is usually too narrow, so it needn't be nearer the real one than the gap without."], "values": {"mean_charges_e": {"As": 0.69, "S": -0.58, "I": -0.21}, "charges_of_unlike_sites_e": {"I1": -0.25, "I2": -0.25, "I3": -0.2, "I4": -0.22, "I5": -0.18}, "mean_basin_volumes_Å3": {"As": 18.7, "S": 29.9, "I": 42.6}}, "structure": {"cell": {"a": 14.296, "b": 8.032, "c": 9.742, "beta": 136.56}, "sites": [["As", "2a", 0, 0, 0], ["As", "4b", 0.2446, 0.2787, 0.9717], ["S", "2a", 0.9012, 0, 0.1625], ["I", "2a", 0.0062, 0, 0.7187], ["I", "2a", 0.4304, 0, 0.2206], ["I", "2a", 0.5184, 0, 0.7256], ["I", "4b", 0.1768, 0.2452, 0.2321], ["I", "4b", 0.2558, 0.2471, 0.7124]], "relaxed_in": "r²SCAN+rVV10", "starting_structure": "a calculated one from the Alexandria database"}, "ground_state": {"method": "r²SCAN+rVV10", "program": "our DFT code", "energy_above_hull_meV_per_atom": 35, "magnetic_order": "none"}, "run_times": {"this_property": ["Our DFT code, r²SCAN+rVV10 single point with Bader charges (11 atoms, 96 k-points): 12 s on 16 vCPUs (AMD EPYC)."]}}